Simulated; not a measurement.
{"formula": "YCu10Zn2", "space_group": "Fmmm", "property": "plasma frequency and Fermi velocity", "method": {"name": "r²SCAN", "program": "The DFT code and BoltzTraP2 26.3.1", "known_error": "In our tests on 28 metals, its plasma frequencies missed the measured ones by 13% in the median and were mostly too high, most of all in the magnets Fe and FeSn, at 1.7 and 2.6 times the measured."}, "notes": ["BoltzTraP2 interpolated the bands from 3900 irreducible k-points. The sums over the Fermi surface are at 300 K, without spin–orbit coupling. The plasma frequency is Drude's, unscreened. All electrons are taken to have one mean free path λ, which isn't calculated. Correlations that make electrons heavier are left out."], "values": {"plasma_frequency_eV": 5.34, "rms_fermi_velocity_1e5_m_per_s": 6.5, "resistivity_times_mean_free_path_1e-16_ohm_m2": 12.0, "lowest_plasma_frequency_eV": 4.51, "highest_plasma_frequency_eV": 5.88, "resistivity_times_mean_free_path_along_best_axis_1e-16_ohm_m2": 10.2, "resistivity_times_mean_free_path_along_worst_axis_1e-16_ohm_m2": 15.7}, "structure": {"cell": {"a": 4.813, "b": 11.83, "c": 12.077}, "sites": [["Y", "4a", 0, 0, 0], ["Cu", "8e", 0.25, 0.25, 0], ["Cu", "16m", 0, 0.1121, 0.3898], ["Cu", "16m", 0, 0.1807, 0.1756], ["Zn", "8d", 0.25, 0, 0.25]], "relaxed_in": "r²SCAN", "starting_structure": "a calculated one from the Alexandria database"}, "ground_state": {"method": "r²SCAN", "program": "dft", "energy_above_hull_meV_per_atom": 31, "magnetic_order": "none"}, "notes_on_the_results": {"notes": ["The plasma frequency is 5.88 eV along b, 5.54 along c and 4.51 along a, with a root mean square of 5.34. On their own k-mesh, these sums have 0.34 states per eV and atom at the Fermi level.", "The resistivity times λ is 10.2 × 10⁻¹⁶ Ω m² along b, 11.2 along c and 15.7 along a, with a harmonic mean of 12.0."]}, "run_times": {"this_property": ["r²SCAN single point with band energies, 15 runs (13 atoms, 256 k-points): from 9 s (bands at 99 k-points) to 68 s (bands at 320 k-points) on 16 vCPUs, summing to 6.4 min.", "BoltzTraP2, band interpolation and Boltzmann transport, 4 runs (13 atoms, 6 bands): from 8 s (99 irreducible k-points) to 15 s (1,408 irreducible k-points) on 4 vCPUs, summing to 45 s.", "BoltzTraP2, band interpolation and Boltzmann transport (13 atoms, 6 bands, 3,900 irreducible k-points): 51 s on 32 vCPUs (Intel Xeon).", "Together these used 2.2 vCPU-hours."]}}